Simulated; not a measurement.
{"title": "Later ligand exchange, on hydroxylated anatase TiO₂(001), with 4.7 terminal OH per nm²: first Ti(NMe₂)₄ binds at O–H and loses NMe₂ as HNMe₂; then the grafted group loses NMe₂ as HNMe₂ to another O–H; and in this step the grafted group loses NMe₂ as HNMe₂ to another O–H", "sort": "later ligand exchange", "process": "Steps of this sort occur in a precursor's half-cycle of atomic layer deposition. These molecules and this surface are one of many combinations that were calculated for comparison, and need not be a working process.", "equation": "O–H* + (O)₂Ti(NMe₂)₂* → (O)₃Ti(NMe₂)* + HNMe₂", "notation": "A star marks what is bound to the surface. The atoms before a grafted atom count the surface's hydrogens that its ligands have taken, and it may be bonded to more. NMe₂ is dimethylamido.", "surface": "hydroxylated anatase TiO₂(001), with 4.7 terminal OH per nm², carrying the product of O–H* + Ti(NMe₂)₄ → O–Ti(NMe₂)₃* + HNMe₂, and then of O–H* + O–Ti(NMe₂)₃* → (O)₂Ti(NMe₂)₂* + HNMe₂. Its Ti atom is bonded to two O of the face's own", "molecules": ["Ti(NMe₂)₄, tetrakis(dimethylamido)titanium (TDMAT)", "HNMe₂, dimethylamine"], "series": [{"series": "on several surfaces: first Ti(NMe₂)₄ binds at X–H and loses NMe₂ as HNMe₂; then the grafted group loses NMe₂ as HNMe₂ to another X–H; and in this step the grafted group loses NMe₂ as HNMe₂ to another X–H", "what_changes": "the surface", "here": "hydroxylated anatase TiO₂(001), with 4.7 terminal OH per nm²"}, {"series": "on hydroxylated anatase TiO₂(001), with 4.7 terminal OH per nm²: first TiL₄ binds at O–H and loses L as HL; then the grafted group loses L as HL to another O–H; and in this step the grafted group loses L as HL to another O–H", "what_changes": "the ligand L", "here": "NMe₂"}, {"series": "on hydroxylated anatase TiO₂(001), with 4.7 terminal OH per nm²: Ti(NMe₂)₄ loses one NMe₂ after another, the first as it arrives from the gas", "what_changes": "the number of ligands already lost", "here": 2}], "method": {"slab": "The slab was cut from the bulk crystal, with 4 trilayers, of which the lowest 2 are held. Split water has opened every third row of its Ti–O–Ti bridges, at places that were sought with the learned potential PET-MAD and ranked in r²SCAN+rVV10. Its back has the same ending, which is held too. The cell has r²SCAN+rVV10's own lattice constants. The spacing of the opened rows is this cell's, and the slab leaves out the real clean face's reconstruction. One OH in six gives no hydrogen bond. For this record DFT relaxed all but the 63 held atoms of the slab's 143 (Ti₃₇C₄H₂₂N₂O₇₈), in a periodic cell of 11.33 by 11.33 Å at 90° (1.28 nm²) that is 27.5 Å high.", "dft": "Plane-wave PAW DFT in our DFT code, with a cutoff of 540 eV (around which the plane waves fade out), a 2×2 mesh of k-points shifted from Γ by 0.5 and 0.5 of a step, Gaussian smearing of 0.01 eV and a dipole correction. Each gas is one molecule in a box, at the same cutoff. Structures were converged on r²SCAN+rVV10's own forces, to 0.03 eV/Å unless a doubt says otherwise, by our optimiser, in which a learned potential only chooses the next point. Each energy is then a single point with a search for lower electronic states, magnetic ones included. The values in HSE06-D3(BJ), rev-vdW-DF2, RPBE and ωB97M-V are such single points on r²SCAN+rVV10's structures, and not those methods' own minima or saddles. RPBE has no dispersion term, so can put a state that dispersion binds, as it does a large adsorbed molecule, far too high.", "search": "Paths were searched with the potential PET-MAD (PET-MAD-S 1.6, learned from r²SCAN without spin), with D3(BJ) added. From 1 choice of reacting atoms it relaxed 216 poses with the bonds half made, tried to climb from 36 of them to saddles, and drove the bonds from 20 other starts, and found 16 paths, repeats included. A second learned potential made 83 further searches for saddles. 4 of the lowest paths were then tried in DFT. The record gives one that runs downhill from the gas if there is one, and otherwise the lowest, preferring those without side reactions. Each saddle has a negative curvature in DFT, and was followed down on both sides. A lower path, or another reaction altogether, may exist.", "zero_point_terms": "They are harmonic, from the vibrations of 17 atoms at and around the reacting bonds, with all the others held. Each is for r²SCAN+rVV10's own states, and needn't suit a method whose value is between others.", "warnings": "The optimiser's points go through the program's interface for dynamics, which can warn of a trajectory's energy whenever the search jumps to an unrelated structure. A real change of electronic state at a given structure shows against its single point, and is then listed as a doubt."}, "known_errors": ["This sort of step missed our check against measurements. Against 4 measured apparent activation energies, of silanes with silica's OH and of water with Al–CH₃, with zero-point terms added, r²SCAN+rVV10 was off by 0.27 eV on average (31% of their mean size), and too low in 2. On the same structures the error was 0.26 eV (30%) in HSE06-D3(BJ), 0.28 eV (33%) in rev-vdW-DF2, 0.48 eV (56%) in RPBE. Of 5 differences over 0.3 eV between those cases, r²SCAN+rVV10 had the right sign in 3, and was off by 0.45 eV (55%) on average. One reference was measured in supercritical CO₂, and one is our slope through two measured rates. No barrier of a metal precursor, or on a nitride, was checked. As a rough test of energies, one molecule's ligand exchanges in r²SCAN+rVV10 released this share of a whole cycle's measured heat, which includes the film's condensation: 72% for Al₂O₃.", "In 97 random steps of this kind, searched with one potential, a second search with twice the tries found a path more than 0.1 eV lower, or one with no barrier, in 16, where barriers averaged 0.9 eV. Three slower ones hadn't ended, and neither search can find a mechanism that wasn't among its routes.", "On our structures, mostly of non-metals, VASP's single points repeated 133 of r²SCAN+rVV10's barriers to 0.008 eV on average (1% of their mean size), and 159 reaction energies to 0.012 eV (1%). A finer k-mesh moved such values by under 0.01 eV on average (under 1%), and by 0.17 eV at most.", "Energies are electronic ones, extrapolated to no smearing, with no zero-point, thermal or entropy terms and no spin–orbit coupling. They hold for this slab and coverage, and the slab's size wasn't varied for this case."], "doubts": ["Some of these results are doubtful; see the notes after them."], "reacting_bonds": {"site_and_mechanism": "at the bound HNMe₂", "bonds_to_break": ["Ti125–N136"]}, "outcome": "Two saddles were found on the path. The path's largest rise is from the path's end to the products apart.", "values": [{"quantity": "barrier", "definition": "The energy of saddle 2 less that of intermediate 1. It's the path's largest rise from a minimum to a later saddle. In HSE06-D3(BJ) and RPBE, another of the path's saddles or minima gives a larger value, which is the one given.", "eV": null}, {"quantity": "reverse barrier, with further reactions", "definition": "The energy of saddle 2 less that of the path's end. It's the largest such rise on the way back from the path's end. It isn't that of the equation as written, since other bonds have changed too (in the path's end, H121–N136 formed).", "eV": {"r²SCAN+rVV10": 1.42, "HSE06-D3(BJ)": 1.43, "rev-vdW-DF2": 1.38, "RPBE": 1.1, "ωB97M-V": 1.36}, "agreement": "The slab's 4 methods with dispersion span 0.07 eV, or 5% of r²SCAN+rVV10's value.", "zero_point_term_to_add_eV": {"r²SCAN+rVV10": -0.09}}, {"quantity": "largest rise, with further reactions", "definition": "Each method's own largest rise from one state to a later one, between the reactants and the products, among the states that it calculated. In r²SCAN+rVV10 it's from the path's end to the products apart. In RPBE it would be the barrier, and is left out. It isn't that of the equation as written, since other bonds have changed too (in the path's end, H121–N136 formed).", "eV": {"r²SCAN+rVV10": 1.5, "HSE06-D3(BJ)": 1.46, "rev-vdW-DF2": 1.43, "RPBE": null, "ωB97M-V": 1.41}, "agreement": "The slab's 4 methods with dispersion span 0.09 eV, or 6% of r²SCAN+rVV10's value.", "zero_point_term_to_add_eV": {"r²SCAN+rVV10": -0.13}}, {"quantity": "reaction energy", "definition": "The energy of the products apart less that of the surface before the step. It's negative where the step releases energy. The surface after was relaxed from this path's end, and may not be in its lowest form.", "eV": {"r²SCAN+rVV10": 0.62, "HSE06-D3(BJ)": 0.76, "rev-vdW-DF2": 0.67, "RPBE": 0.22, "ωB97M-V": 0.62}, "agreement": "The slab's 4 methods with dispersion agree on the sign, and span 0.14 eV, or 23% of r²SCAN+rVV10's value. RPBE, without dispersion, has the same sign as r²SCAN+rVV10.", "zero_point_term_to_add_eV": {"r²SCAN+rVV10": -0.05}}, {"quantity": "reaction energy before anything leaves, with further reactions", "definition": "The energy of the path's end less that of the surface before the step. It isn't that of the equation as written, since other bonds have changed too (in the path's end, H121–N136 formed).", "eV": {"r²SCAN+rVV10": -0.88, "HSE06-D3(BJ)": -0.7, "rev-vdW-DF2": -0.76, "RPBE": -0.33, "ωB97M-V": -0.79}, "agreement": "The slab's 4 methods with dispersion agree on the sign, and span 0.18 eV, or 20% of r²SCAN+rVV10's value. RPBE, without dispersion, has the same sign as r²SCAN+rVV10.", "zero_point_term_to_add_eV": {"r²SCAN+rVV10": 0.09}}, {"quantity": "desorption energy of what leaves, with further reactions", "definition": "The energy of the products apart less that of the path's end. It includes the surface's relaxation afterwards, and no barrier to it was searched for. It isn't that of the equation as written, since other bonds have changed too (in the path's end, H121–N136 formed).", "eV": {"r²SCAN+rVV10": 1.5, "HSE06-D3(BJ)": 1.46, "rev-vdW-DF2": 1.43, "RPBE": 0.55, "ωB97M-V": 1.41}, "agreement": "The slab's 4 methods with dispersion agree on the sign, and span 0.09 eV, or 6% of r²SCAN+rVV10's value. RPBE, without dispersion, has the same sign as r²SCAN+rVV10.", "zero_point_term_to_add_eV": {"r²SCAN+rVV10": -0.13}}], "notes": ["Where two minima follow each other on the path, the saddle between them wasn't located. They can differ in conformation or in bonding.", "A separate search over sites and conformers found no product of this equation alone that lies more than 0.05 eV below this path's.", "No rate is given, since the barrier or the vibrations that were calculated don't support one."], "states": {"about": "All of these are r²SCAN+rVV10's, unless a key names another method. An atom's number is its place in the cell, and a bonded neighbour is any atom within about 1.3 times the sum of the covalent radii, which at a saddle can be a mere contact. Energies count from the surface before the step, with any arriving gas far away. An imaginary wavenumber is from DFT's curvature along a direction that the optimiser's model gave, so its size is a lower limit. Stiff vibrations are the harmonic ones above 1300 cm⁻¹, of the atoms around the reacting bonds alone. A slab's gap and edges are those of the whole thin slab at its k-points, surface states and underside included, so they aren't the material's own. Those points omit Γ, so they can overstate even the slab's gap, and serve only to compare states. Where a molecule has no bound empty level, its LUMO is a state of its box. The dipole is the whole cell's, and is positive where its positive end is on top.", "in_order": [{"state": "the surface before the step", "is": "a minimum", "energy_eV": 0.0, "lengths_Å": {"Ti125–N136": 2.11}, "bonded_neighbours_Å": {"Ti125": "O118 1.76, O119 1.76, N127 1.87, N136 2.11", "N136": "H124 1.05, C137 1.47, C135 1.48, Ti125 2.11"}, "bader_charges_e": {"Ti125": 2.16, "N136": -1.17}, "gap_eV": {"r²SCAN+rVV10": 2.19, "HSE06-D3(BJ)": 3.19}, "band_edges_from_the_vacuum_eV": {"r²SCAN+rVV10": {"highest_filled": -5.6, "lowest_empty": -3.41}, "HSE06-D3(BJ)": {"highest_filled": -6.22, "lowest_empty": -3.03}}, "dipole_e_Å": 1.06}, {"state": "the path's start", "is": "a minimum", "energy_eV": 0.0, "lengths_Å": {"Ti125–N136": 2.11}}, {"state": "saddle 1", "is": "a saddle", "energy_eV": 0.29, "lengths_Å": {"Ti125–N136": 2.17}, "imaginary_wavenumber_per_cm": 68, "bonded_neighbours_Å": {"Ti125": "O119 1.76, O118 1.80, N127 1.87, N136 2.17", "N136": "H124 1.03, C135 1.47, C137 1.47, Ti125 2.17"}, "bader_charges_e": {"Ti125": 2.17, "N136": -1.16}, "gap_eV": {"r²SCAN+rVV10": 2.05, "HSE06-D3(BJ)": 3.04}, "dipole_e_Å": 1.06}, {"state": "intermediate 1", "is": "a minimum", "energy_eV": -0.09, "lengths_Å": {"Ti125–N136": 2.27}, "bonded_neighbours_Å": {"Ti125": "O119 1.87, O118 1.88, O122 1.94, N127 1.88, N136 2.27", "N136": "H124 1.02, C137 1.47, C135 1.47, Ti125 2.27"}, "bader_charges_e": {"Ti125": 2.23, "N136": -1.12}, "gap_eV": {"r²SCAN+rVV10": 1.61, "HSE06-D3(BJ)": 2.57}, "dipole_e_Å": 0.81, "other_bonds_since_the_reactants": "O122–Ti125 formed"}, {"state": "intermediate 2", "is": "a minimum", "energy_eV": 0.1, "lengths_Å": {"Ti125–N136": 2.27}, "other_bonds_since_the_reactants": "O122–Ti125 formed"}, {"state": "saddle 2", "is": "a saddle", "energy_eV": 0.54, "lengths_Å": {"Ti125–N136": 2.95}, "imaginary_wavenumber_per_cm": 44, "bonded_neighbours_Å": {"Ti125": "O119 1.85, O118 1.88, O122 2.01, O116 2.26, N127 1.87", "N136": "H124 1.01, C137 1.46, C135 1.46"}, "bader_charges_e": {"Ti125": 2.24, "N136": -1.04}, "gap_eV": {"r²SCAN+rVV10": 1.38, "HSE06-D3(BJ)": 2.35}, "dipole_e_Å": 0.71, "other_bonds_since_the_reactants": "O116–Ti125 and O122–Ti125 formed"}, {"state": "the path's end", "is": "a minimum", "energy_eV": -0.88, "lengths_Å": {"Ti125–N136": 3.75}, "bonded_neighbours_Å": {"Ti125": "N127 1.88, O118 1.90, O119 1.91, O116 1.95, O122 1.99", "N136": "H121 1.05, H124 1.05, C137 1.48, C135 1.48"}, "bader_charges_e": {"Ti125": 2.27, "N136": -1.11}, "gap_eV": {"r²SCAN+rVV10": 1.92, "HSE06-D3(BJ)": 2.9}, "dipole_e_Å": 1.1, "other_bonds_since_the_reactants": "O116–Ti125, H121–N136 and O122–Ti125 formed, and O116–H121 parted"}, {"state": "the surface after the step", "is": "a minimum", "stiff_vibrations_per_cm": [3731], "bonded_neighbours_Å": {"Ti125": "N127 1.85, O118 1.86, O119 1.89, O116 1.94, O122 2.19"}, "bader_charges_e": {"Ti125": 2.24}, "gap_eV": {"r²SCAN+rVV10": 1.7, "HSE06-D3(BJ)": 2.67}, "band_edges_from_the_vacuum_eV": {"r²SCAN+rVV10": {"highest_filled": -5.86, "lowest_empty": -4.16}, "HSE06-D3(BJ)": {"highest_filled": -6.48, "lowest_empty": -3.82}}, "dipole_e_Å": 0.53, "other_bonds_since_the_reactants": "O116–Ti125, H121–O122 and O122–Ti125 formed, and O116–H121 parted"}, {"state": "the leaving gas", "is": "a molecule of C₂H₇N", "bonded_neighbours_Å": {"N136": "H124 1.01, C137 1.45, C135 1.45"}, "bader_charges_e": {"N136": -1.03}, "homo_lumo_gap_eV": {"r²SCAN+rVV10": 5.15, "HSE06-D3(BJ)": 5.6}}]}, "structures": {"about": "Positions in Å of the reacting groups and the atoms that hold them, with the vacuum along +z. The slab is periodic in its plane, so two bonded atoms may be printed a cell apart. The minima and saddles are r²SCAN+rVV10's.", "the path's start": "O116 11.58 4.98 16.94; O118 7.47 2.30 16.94; O119 7.62 5.18 17.17; H121 11.50 3.96 16.87; O122 11.23 2.50 16.85; H124 10.12 3.09 18.07; Ti125 7.59 3.66 18.05; N127 6.31 3.60 19.42; C135 9.50 2.02 19.67; N136 9.49 3.27 18.89; C137 10.02 4.41 19.66; H138 9.20 1.19 19.02; H139 10.51 1.81 20.04; H140 8.81 2.10 20.51; H141 10.02 5.30 19.03; H142 9.40 4.57 20.54; H143 11.05 4.21 19.97", "saddle 1": "O116 11.63 4.91 16.86; O118 7.82 2.39 16.71; O119 7.85 5.14 17.19; H121 11.38 3.92 16.73; O122 10.81 2.57 16.75; H124 10.85 4.49 18.44; Ti125 8.43 3.62 17.86; N127 7.26 3.29 19.28; C135 10.66 3.03 19.87; N136 10.13 4.17 19.11; C137 9.79 5.31 19.97; H138 10.95 2.24 19.18; H139 11.53 3.32 20.46; H140 9.88 2.66 20.55; H141 9.45 6.14 19.36; H142 9.00 5.02 20.66; H143 10.67 5.63 20.55", "saddle 2": "O116 10.98 4.94 16.87; O118 7.99 2.43 16.73; O119 8.14 5.01 16.93; H121 11.49 4.10 16.79; O122 10.74 2.48 16.74; H124 12.19 4.18 18.66; Ti125 9.24 3.62 17.46; N127 8.56 3.41 19.19; C135 12.26 2.43 19.67; N136 11.58 3.66 19.28; C137 11.26 4.52 20.41; H138 12.47 1.83 18.79; H139 13.20 2.62 20.21; H140 11.61 1.85 20.33; H141 10.86 5.46 20.04; H142 10.50 4.04 21.03; H143 12.14 4.73 21.04", "the path's end": "O116 10.81 5.02 16.89; O118 8.05 2.50 16.73; O119 8.01 5.07 16.87; H121 12.05 3.07 17.70; O122 10.78 2.48 16.73; H124 13.72 2.86 17.79; Ti125 9.36 3.78 17.25; N127 9.34 3.66 19.13; C135 12.65 1.79 19.18; N136 12.85 3.01 18.37; C137 12.96 4.25 19.16; H138 12.56 0.94 18.51; H139 13.50 1.65 19.84; H140 11.73 1.90 19.76; H141 13.11 5.08 18.49; H142 12.03 4.39 19.72; H143 13.81 4.17 19.84"}, "notes_on_the_results": {"doubts": ["The hydrogen had already passed to the ligand as the surface relaxed, so this step is only the HNMe₂ leaving.", "On the prepared surface one NMe₂ had taken a further hydrogen, which the equations don't show.", "By the path's end, H121–N136 formed, and O116–H121 parted too. The equation doesn't show that, and the energies include it.", "Another proposed path, which might be lower, came to nothing in DFT. The path has a hump, at which no saddle was found."]}, "run_times": ["search for the lowest product with the learned potential PET-MAD and D3(BJ), 3 runs (143 to 163 atoms): 810 to 1,181 s each on 16 vCPUs (AMD EPYC, Intel Xeon).", "first guesses at the step's saddles with the learned potential PET-MAD and D3(BJ), 3 runs (143 to 163 atoms): 373 to 1,195 s each on 16 vCPUs (AMD EPYC, Intel Xeon).", "relaxations with a learned potential, and not DFT, 3 runs (133 to 153 atoms): 16 to 48 s each on one shared H100.", "checks of the proposed structures with the learned potential PET-MAD and D3(BJ), 3 runs (143 to 163 atoms): 94 to 133 s each on 8 vCPUs (AMD EPYC, Intel Xeon).", "r²SCAN+rVV10 relaxation in our DFT code, with the learned potential PET-MAD choosing the steps, 16 runs (126 to 153 atoms): 74 to 682 s each on 16 vCPUs (AMD EPYC, Intel Xeon).", "r²SCAN+rVV10 single point in our DFT code, with a search for lower electronic states, 23 runs (126 to 153 atoms): 214 to 3,134 s each on 16 vCPUs (AMD EPYC, AMD EPYC 9755, Intel Xeon).", "r²SCAN+rVV10 relaxation of a molecule in our DFT code, with the learned potential PET-MAD choosing the steps (37 atoms): 52 s on 16 vCPUs (AMD EPYC).", "r²SCAN+rVV10 single point of a molecule in our DFT code, with a search for lower electronic states (37 atoms): 44 s on 16 vCPUs (AMD EPYC).", "relaxations with the learned potential PET-MAD and D3(BJ), 2 runs (143 to 153 atoms): 81 to 304 s each on 16 vCPUs (AMD EPYC, Intel Xeon).", "search for the step's paths with the learned potential PET-MAD and D3(BJ) (143 atoms): 9,434 s on 16 vCPUs (AMD EPYC).", "searches for saddles and their ends with a learned potential, and not DFT, 2 runs (143 atoms): 26 to 36 s each on one shared H100.", "r²SCAN+rVV10 search for saddles and their ends in our DFT code, with the learned potential PET-MAD choosing the steps (143 atoms): 29,019 s on 16 vCPUs (Intel Xeon).", "r²SCAN+rVV10 relaxation of a molecule in our DFT code, with the learned potential PET-MAD choosing the steps, 2 runs (10 atoms): 24 to 26 s each on 8 vCPUs (AMD EPYC).", "r²SCAN+rVV10 single point of a molecule in our DFT code, with a search for lower electronic states, 2 runs (10 atoms): 22 to 25 s each on 8 vCPUs (AMD EPYC).", "rev-vdW-DF2 single point of a molecule in our DFT code, with a search for lower electronic states (10 atoms): 20 s on 8 vCPUs (AMD EPYC).", "RPBE single point of a molecule in our DFT code, with a search for lower electronic states (10 atoms): 12 s on 8 vCPUs (AMD EPYC 9755).", "HSE06-D3(BJ) single point of a molecule in our DFT code, with a search for lower electronic states (10 atoms): 14 s on 8 vCPUs (AMD EPYC).", "ωB97M-V single point of a molecule in our DFT code, with a search for lower electronic states (10 atoms): 57 s on 8 vCPUs (AMD EPYC).", "rev-vdW-DF2 single point in our DFT code, with a search for lower electronic states (143 atoms): 153 s on 16 vCPUs (Intel Xeon).", "RPBE single point in our DFT code, with a search for lower electronic states (143 atoms): 299 s on 16 vCPUs (Intel Xeon).", "HSE06-D3(BJ) single point in our DFT code, with a search for lower electronic states (143 atoms): 42 s on one H100.", "ωB97M-V single point in our DFT code, with a search for lower electronic states (143 atoms): 120 s on one H100.", "rev-vdW-DF2 single points on 5 structures in our DFT code, with a search for lower electronic states (143 atoms): 1,094 s on 16 vCPUs (Intel Xeon 6975P-C).", "RPBE single points on 5 structures in our DFT code, with a search for lower electronic states (143 atoms): 579 s on 16 vCPUs (AMD EPYC).", "HSE06-D3(BJ) single points on 5 structures in our DFT code, with a search for lower electronic states (143 atoms): 192 s on one H100.", "ωB97M-V single points on 5 structures in our DFT code, with a search for lower electronic states (143 atoms): 548 s on one H100.", "r²SCAN+rVV10 force constants by finite differences in our DFT code, 6 runs (133 to 143 atoms): 854 to 2,695 s each on 16 vCPUs (AMD EPYC, Intel Xeon).", "r²SCAN+rVV10 force constants by finite differences in our DFT code (10 atoms): 174 s on 8 vCPUs (AMD EPYC)."]}